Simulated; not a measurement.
{"formula": "Sr2ZnGaN", "space_group": "P2_1/m", "property": "relaxed structure and formation energy", "method": {"name": "r²SCAN", "program": "dft", "known_error": "On compounds other than oxides and halides in our tests, it missed measured formation enthalpies by 0.06 eV per atom and volumes by 1.6% on average. Its competing phases and elements may have used any of our builds. Put on one zero, their energies agreed within 0.13 meV per atom in nine of ten, but about one magnetic run in fifty ended in another state."}, "notes": ["The hull is built from a list of measured and predicted phases of these elements, in the same method. Most of those were relaxed by a learned potential and then loosely by DFT, which in a few left the potential's cell as it was.", "A label such as Sr1 counts that element's sites, in the structure's order.", "Our list of phases has no other structure of this formula, so none was compared."], "caution": "Some of these results are doubtful; see the notes after them.", "values": {"formation_energy_eV_per_atom": -0.519, "energy_above_hull_meV_per_atom": 84, "cohesive_energy_eV_per_atom": 3.06, "band_gap_eV": 0.0, "states_at_fermi_level_per_eV_per_atom": 0.26, "unenhanced_sommerfeld_coefficient_mJ_per_K2_per_mol_of_atoms": 0.62, "density_g_per_cm3": 4.51, "volume_Å3_per_atom": 23.87, "magnetic_order": "antiferromagnetic", "kind_of_order_is_decided_in_this_method": true, "net_moment_μB_per_formula_unit": 0.0, "dimensions_of_bonding": 3, "is_polar": false, "nearest_neighbours_Å": {"Zn–N": 1.92, "Sr–N": 2.55, "Zn–Ga": 2.56}, "neighbours": {"Sr1": "2 N at 2.62 Å (95° apart), 3 Zn (2 at 3.19 and 1 at 3.46 Å) and 2 Ga at 3.38 Å", "Sr2": "3 N (1 at 2.55 and 2 at 2.67 Å), 2 Zn at 3.23 Å and 2 Ga at 3.39 Å", "Zn": "1 N at 1.92 Å, 2 Ga at 2.56 Å and 5 Sr (2 at 3.19, 2 at 3.23 and 1 at 3.46 Å)", "Ga": "2 Zn at 2.56 Å (98° apart) and 4 Sr (2 at 3.38 and 2 at 3.39 Å)", "N": "1 Zn at 1.92 Å and 5 Sr (1 at 2.55, 2 at 2.62 and 2 at 2.67 Å) [NZnSr₅ octahedron, angles 86 to 96°]"}, "shortest_distances_of_other_pairs_Å": {"Sr–Sr": 3.61, "Zn–Zn": 3.86, "Ga–Ga": 3.86}, "lowest_mixture_of_other_formulas": [{"formula": "Sr2ZnN2", "space_group": "I4/mmm", "share_of_atoms": 0.318, "formation_energy_eV_per_atom": -0.725, "structure_is_from": "the Materials Project"}, {"formula": "SrGa2", "space_group": "P6/mmm", "share_of_atoms": 0.3, "formation_energy_eV_per_atom": -0.602, "structure_is_from": "the Materials Project"}, {"formula": "Sr2N", "space_group": "R-3m", "share_of_atoms": 0.218, "formation_energy_eV_per_atom": -0.683, "structure_is_from": "the Materials Project"}, {"formula": "SrZn5", "space_group": "Pnma", "share_of_atoms": 0.164, "formation_energy_eV_per_atom": -0.26, "structure_is_from": "the Materials Project"}], "energy_above_that_mixture_meV_per_atom": 84}, "structure": {"cell": {"a": 7.441, "b": 3.857, "c": 8.884, "beta": 110.6}, "sites": [["Sr", "2e", 0.182, 0.25, 0.3753], ["Sr", "2e", 0.1906, 0.25, 0.971], ["Zn", "2e", 0.5523, 0.25, 0.7432], ["Ga", "2e", 0.6857, 0.25, 0.2911], ["N", "2e", 0.8278, 0.25, 0.8272]], "relaxed_in": "r²SCAN", "before_relaxation": {"source": "a calculated one from the Alexandria database", "space_group": "P2_1/m", "cell": {"a": 7.578, "b": 3.868, "c": 9.044, "beta": 112.47}, "sites": [["Sr", "2e", 0.1844, 0.25, 0.3749], ["Sr", "2e", 0.1896, 0.25, 0.9757], ["Zn", "2e", 0.5474, 0.25, 0.7372], ["Ga", "2e", 0.6893, 0.25, 0.2812], ["N", "2e", 0.8271, 0.25, 0.8244]]}}, "notes_on_the_results": {"notes": ["DFT reaches this structure both by itself and after a learned potential has taken the relaxation's first steps. No distortion of lower symmetry was looked for, except any that an order of spins or orbitals brings, so the crystal may be unstable against one.", "The states at the Fermi level are averaged over about 0.1 eV. Its bands overlap so little that this average may be what gives it most of them, so they and the Sommerfeld coefficient are only rough.", "Through its 2 N, Sr1 shares an edge with 1 Sr, and corners with 6 Sr (Sr–N–Sr 95 to 176°). Through its 3 N, Sr2 shares edges with 3 Sr, and corners with 6 Sr (Sr–N–Sr 93 to 176°). That count leaves out Zn and Ga.", "The formation energy is relative to fcc Sr (ferromagnetic in r²SCAN, unlike the real metal; the moments lower that metal by about 8 meV per Sr atom), hcp Zn, α-Ga and N₂ molecules.", "Only some starts reach its moments, and DFT often gives such a metal moments that the real one lacks, so this one's may not be real.", "In its magnetic order, a distortion strains the crystal by up to 0.4% and shifts atoms by up to 0.01 Å, which is averaged out in the structure that is given.", "It has no gap, as the valence and conduction bands overlap, by at least 0.10 eV."]}, "run_times": {"relaxation_and_ground_state": ["The learned potential PET-MAD, first guess at the structure, which DFT may not use (10 atoms): 12 s on 4 vCPUs (Intel Xeon).", "r²SCAN single point, 6 runs (10 atoms): from 15 s (140 k-points, light settings) to 23 s (48 k-points, spin-polarised) on 4 vCPUs (Intel Xeon), summing to 1.8 min.", "r²SCAN single point, 33 runs: from 7 s (10 atoms, 150 k-points, spin-polarised, light settings) to 53 s (10 atoms, 384 k-points, spin-polarised) on 16 vCPUs, summing to 9.2 min.", "r²SCAN relaxation, 8 runs: from 8 s (10 atoms, 60 k-points, 4 steps) to 1.8 min (20 atoms, 240 k-points, spin-polarised, 5 steps) on 16 vCPUs, summing to 5.9 min.", "r²SCAN single point with band energies, 3 runs (20 atoms, 240 k-points, spin-polarised): from 76 s (bands at 30 k-points) to 89 s (bands at 274 k-points) on 16 vCPUs (AMD EPYC), summing to 4.2 min.", "Together these used 5.3 vCPU-hours."]}}